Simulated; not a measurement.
{"formula": "LiBr7", "space_group": "P-1", "property": "band gap under pressure", "method": {"name": "r²SCAN+rVV10, from cells of slightly less and more volume with the shape and atoms relaxed, at 0 K", "program": "dft", "known_error": "In our tests of r²SCAN on nine mostly stiff crystals without moments, the gap's dE/d ln V was on average 1.0 eV from the measured one and its dE/dP 7 meV per GPa, though a soft crystal's error per GPa can be many times that."}, "notes": ["Its molecules, chains or layers are only weakly bound to one another, so the modulus, and any slope per GPa, is rough.", "The remaining notes are on the crystal's structure and ground state.", "The gap of a halide in r²SCAN+rVV10 is typically 25 to 35% too narrow, by our tests."], "caution": "The crystal's structure or ground state is in some doubt; see the notes after the results.", "values": {"gap_slope_with_pressure_meV_per_GPa": -151, "gap_slope_with_log_volume_eV": 1.73, "least_direct_gap_slope_with_log_volume_eV": 1.68, "hydrostatic_bulk_modulus_GPa": 11.5}, "structure": {"cell": {"a": 8.337, "b": 7.559, "c": 8.612, "alpha": 96.98, "beta": 101.01, "gamma": 66.23}, "sites": [["Li", "2i", 0.2066, 0.4757, 0.1486], ["Br", "2i", 0.0648, 0.2256, 0.9684], ["Br", "2i", 0.0973, 0.2384, 0.2659], ["Br", "2i", 0.1454, 0.2483, 0.573], ["Br", "2i", 0.1739, 0.7377, 0.4177], ["Br", "2i", 0.464, 0.7588, 0.8181], ["Br", "2i", 0.4638, 0.7526, 1.0969], ["Br", "2i", 0.5304, 0.2552, 0.5796]], "relaxed_in": "r²SCAN+rVV10", "starting_structure": "a calculated one from the Open Quantum Materials Database"}, "ground_state": {"method": "r²SCAN+rVV10", "program": "dft", "energy_above_hull_meV_per_atom": 38, "band_gap_eV": 1.48, "magnetic_order": "none"}, "notes_on_the_results": {"notes": ["With 2% less and more volume (steps of 0.02 in ln V), and the shape and atoms relaxed, the pressure changes by +0.25 and −0.21 GPa, which is a bulk modulus of 11.5 GPa. Each 1% of volume changes a by 0.29%, b by 0.58% and c by 0.22%, and the angles too.", "The r²SCAN+rVV10 gap changes by −34 meV when squeezed and by +36 meV when stretched, so dE/d ln V is 1.73 eV and dE/dP is −150.7 meV per GPa.", "The least direct gap changes by −34 meV when squeezed and by +33 meV when stretched, so its dE/d ln V is 1.68 eV and its dE/dP is −146.4 meV per GPa.", "The remaining notes are on the crystal's structure and ground state.", "The crystal's relaxation moved far from the starting structure."]}, "run_times": {"this_property": ["r²SCAN+rVV10 relaxation in a fixed cell, 11 runs (16 atoms, 100 k-points): from 15 s (3 steps) to 77 s (8 steps) on 16 vCPUs (Intel Xeon), summing to 7.4 min.", "r²SCAN+rVV10 single point with band energies, 3 runs (16 atoms, 3×3×3 k-mesh, bands at 56 k-points): 9 to 14 s each on 16 vCPUs (Intel Xeon), summing to 35 s.", "Together these used 2.1 vCPU-hours."]}}